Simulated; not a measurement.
{"formula": "Nd2NiO4", "space_group": "Cmce", "property": "Bader charges", "method": {"name": "r²SCAN+U (U = 2.4 eV on Ni), with Bader's analysis of the density", "program": "our DFT code", "known_error": "In our tests on ten compounds of lanthanides with 4f in the core, our DFT code's charge on the lanthanide was 0.03 to 0.08 e higher than VASP's, and no other element's differed by more."}, "notes": ["A Bader charge is not an oxidation state: in a salt it's usually smaller, and in an alloy it also counts how the atoms share the space.", "Our own script averages the atoms' charges, and gives any maximum of the density on a bond between two like atoms of a non-metal or metalloid to those atoms.", "The remaining notes are on the crystal's structure and ground state.", "Nd is calculated as trivalent, with its 4f electrons held in the core, so their moment and levels are left out. Its PAW file is pslibrary's, regenerated with an added f projector that was set by agreement with VASP.", "In our tests on oxides of divalent Mn or Ni, the gap in r²SCAN with a U was mostly too narrow, by up to 1.8 eV.", "r²SCAN+U can choose the wrong magnetic order, or give one to a crystal that really has none."], "values": {"mean_charges_e": {"Nd": 2.16, "Ni": 1.26, "O": -1.39}, "mean_basin_volumes_Å3": {"Nd": 16.4, "Ni": 8.0, "O": 12.8}}, "structure": {"cell": {"a": 5.366, "b": 12.156, "c": 5.627}, "sites": [["Nd", "8f", 0, 0.1364, 0.4831], ["Ni", "4a", 0, 0, 0], ["O", "8e", 0.25, 0.4821, 0.25], ["O", "8f", 0, 0.1786, 0.0654]], "relaxed_in": "r²SCAN+U (U = 2.4 eV on Ni)", "starting_structure": "a measured one from the Crystallography Open Database"}, "ground_state": {"method": "r²SCAN+U", "program": "our DFT code", "energy_above_hull_meV_per_atom": 28, "magnetic_order_without_4f_moments": "antiferromagnetic"}, "run_times": {"this_property": ["Our DFT code, r²SCAN+U single point with Bader charges (14 atoms, 200 k-points, spin-polarised): 22 s on 16 vCPUs (AMD EPYC)."]}}